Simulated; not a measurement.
{"formula": "SnS2", "space_group": "P-3m1", "property": "an insulator's quasiparticle gap, as photoemission measures it", "method": {"name": "G₀W₀, starting from the crystal as relaxed in r²SCAN+rVV10", "program": "dft", "settings": {"start": "r²SCAN"}, "as_run": ["G₀W₀ from r²SCAN, by the DFT code, on the structure that r²SCAN+rVV10 relaxed in the DFT code, with the screening's full dependence on frequency and without spin–orbit coupling or phonons."], "by_quantity": ["band gap, least direct gap: G₀W₀ from r²SCAN"], "in_general": "One step of many-body perturbation theory corrects a starting functional's band edges for screened exchange and correlation. Excitons, phonons and spin–orbit coupling, which usually lower absorption edges, are left out. Started from r²SCAN it averaged 0.1 eV above 24 simple solids' measured gaps, and started from HSE06 0.3, scattering by 0.2. From r²SCAN, shallow filled d levels left gaps too narrow, by 1.4 eV in CuCl and 0.5 in ZnO, probably partly because our basis is incomplete. The DFT code calculates the quasiparticle levels. Our own scripts extrapolate them in plane waves and k-points, interpolate the corrections onto the crystal's denser bands, and for heavy atoms may estimate spin–orbit coupling from its effect in r²SCAN."}, "notes": ["G₀W₀ from r²SCAN, by the DFT code, on the structure that r²SCAN+rVV10 relaxed in the DFT code, with the screening's full dependence on frequency and without spin–orbit coupling or phonons."], "caution": "Some of these results are doubtful; see the notes after them.", "structure": {"cell": {"a": 3.661, "c": 5.965}, "sites": [["Sn", "1a", 0, 0, 0], ["S", "2d", "1/3", "2/3", 0.2455]], "relaxed_in": "r²SCAN+rVV10", "starting_structure": "a measured one from the Crystallography Open Database"}, "values": {"band_gap_by_G₀W₀_from_r²SCAN_in_eV": 2.59, "least_direct_gap_by_G₀W₀_from_r²SCAN_in_eV": 2.98, "excess_of_the_least_direct_gap_over_the_band_gap_by_G₀W₀_from_r²SCAN_in_eV": 0.4}, "notes_on_the_results": {"notes": ["Band gap by G₀W₀: 2.59 eV, indirect, from a point near k = (0.09, 0.09, 0) to a point near k = (0, 0.47, 0.31). The least direct gap is 2.98 eV, at a point near k = (0, 0.46, 0.24). Here k is in the reciprocal axes of the conventional cell.", "In r²SCAN without rVV10, G₀W₀'s two edge states lie 1.82 eV apart. With bare exact exchange in place of r²SCAN's exchange and correlation they would lie 7.7 eV apart, so screening takes back 5.1 eV. The quasiparticles' weights Z are 0.75 at the top and 0.79 at the bottom.", "Convergence: 144 k-points, with the screening and the empty bands cut off at 100 eV, give an unconverged 2.48 eV. Extrapolating the mesh, from 64 and 144 points, changes that by +0.05 eV. Extrapolating the basis, by runs with harder PAW files and cutoffs of up to 400 eV on a coarser mesh, and by a remainder that is fitted to higher cutoffs in small cells, changes it by +0.06 eV. An edge lies between the mesh's points, where the correction is interpolated. The numerical error is about ±0.07 eV, mostly from the basis.", "Spin–orbit coupling changes r²SCAN's gap by under 0.02 eV."], "on_the_method": {"caveats": ["An edge lies between the mesh's points, where the correction is interpolated. The numerical error is about ±0.07 eV, mostly from the basis."], "uncertainty_of_the_calculation": {"band gap": "0.07 eV"}}}, "run_times": {"this_calculation": ["G₀W₀@r²SCAN quasiparticle energies with their ground state, 6 runs (3 atoms): from 3 s (9 k-points, 170 bands, 100 eV screening cutoff) to 1.9 min (9 k-points, 1,275 bands, 400 eV screening cutoff) on 4 vCPUs (AMD EPYC), summing to 4.0 min.", "r²SCAN+rVV10 single point with band energies, 2 runs (3 atoms, 196 k-points): 2 s (bands at 28 k-points) and 2 s (bands at 5 k-points) on 4 vCPUs (AMD EPYC).", "r²SCAN single point, 2 runs (3 atoms): 1 s (196 k-points) and 3 s (700 k-points) on 4 vCPUs (Intel Xeon 6975P-C).", "r²SCAN single point with band energies, 4 runs (3 atoms, 196 k-points): from 1 s (bands at 5 k-points) to 3 s (bands at 127 k-points) on 4 vCPUs, summing to 8 s.", "r²SCAN+SOC single point with band energies (3 atoms, 196 k-points, with a search for the band edges over many further k-points): 32 s on 4 vCPUs (Intel Xeon 6975P-C).", "Together these used 19 vCPU-minutes."]}}